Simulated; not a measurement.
{"formula": "Ni2ZnGa2", "space_group": "P4/mbm", "property": "electric field gradients and quadrupole couplings", "method": {"name": "r²SCAN", "program": "our DFT code", "known_error": "In our tests on 74 crystals, 83 quadrupole couplings of various elements lay typically 10% from the measured ones, and within 25% four times in five, though small ones can be far off."}, "notes": ["The gradients are for atoms at rest. Vzz is the tensor's principal value of largest size. A coupling is the size of eQVzz/h, for the isotope's tabulated quadrupole moment Q (Stone, IAEA, INDC(NDS)-0833, 2021).", "The gradient at Ni is less sure than the known error says. In our repeats of gradients over 0.3 × 10²¹ V/m² that passed our other checks, our DFT code's and VASP's sizes differed by over a quarter at 17 of 48 sites of Ni and 12 of 44 of Ir, against 4% of all others."], "caution": "Some of these results are doubtful; see the notes after them.", "values": {"sites": {"Ni": {"Vzz_1e21_V_per_m2": 0.92, "asymmetry": 0.25, "isotope": "61Ni", "quadrupole_coupling_size_MHz": 3.61, "highest_NQR_line_MHz": 1.82}, "Zn": {"Vzz_1e21_V_per_m2": 8.44, "asymmetry": 0.0, "isotope": "67Zn", "quadrupole_coupling_size_MHz": 24.9, "highest_NQR_line_MHz": 7.47}, "Ga": {"Vzz_1e21_V_per_m2": 4.8, "asymmetry": 0.91, "Vzz_axis": "at right angles to c", "isotope": "69Ga", "quadrupole_coupling_size_MHz": 19.8, "highest_NQR_line_MHz": 11.2}}}, "structure": {"cell": {"a": 6.583, "c": 2.977}, "sites": [["Ni", "4g", 0.146, 0.646, 0], ["Zn", "2a", 0, 0, 0], ["Ga", "4h", 0.348, 0.848, 0.5]], "relaxed_in": "r²SCAN", "starting_structure": "a calculated one from the Alexandria database"}, "ground_state": {"method": "r²SCAN", "program": "our DFT code", "energy_above_hull_meV_per_atom": 100, "magnetic_order": "none"}, "notes_on_the_results": {"notes": ["By Löwdin's projections, Ga's p orbital along the axis of Vzz holds 0.93 electrons, and the two across it 0.87 each on average. These counts move charge from anions to cations, so they compare only between sites with like neighbours, and to about 0.03 electron. In our tests an imbalance of under 0.2 electron followed the gradient poorly.", "At Ni and Zn, a coarser mesh of k-points may change the gradient by up to a quarter, or by 0.04 × 10²¹ V/m² where it is small.", "Where the asymmetry is near 1, Vzz's sign and axis say little.", "The remaining notes are on the crystal's structure and ground state.", "Another structure of this formula, one from Alexandria in space group P-3m1, lies 71 meV per atom below the crystal."]}, "run_times": {"this_property": ["Our DFT code, r²SCAN single point with electric field gradients (10 atoms, 3,078 k-points): 18 s on 16 vCPUs (Intel Xeon).", "Our DFT code, r²SCAN single point with electric field gradients (10 atoms, 1,372 k-points): 58 s on 4 vCPUs (Intel Xeon).", "Our DFT code, r²SCAN single point (10 atoms, 704 k-points): 45 s on 4 vCPUs (Intel Xeon).", "Together these used 12 vCPU-minutes."]}}